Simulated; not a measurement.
{"reaction": "As(OEt)3 + NH3 → As(NH2)(OEt)2 + EtOH", "what": "Exchange of OEt in triethoxyarsine with NH3, in the gas", "ligands": {"OEt": "ethoxo", "NH2": "amido"}, "about": "Each species is calculated as one uncharged molecule in vacuum, in its lowest form found, whatever its form in a real solid, liquid or vapour. Molecules are chosen to fill series, and some have never been made.", "series": ["Exchange of OEt in M(OEt)3 with NH3, in the gas", "Exchange of X in AsX3 with NH3, in the gas", "Exchange of OEt in As(OEt)3 with a co-reactant, in the gas"], "method": {"program": "The DFT code, in Gaussian basis sets, with all electrons and scalar relativity (X2C).", "structures": "Shapes, conformers and spins were searched with the learned potential OrbMol-v2. The lowest few of each spin were then relaxed in PBE0-D3(BJ), which also gave the harmonic vibrations. That used x2c-TZVPPall on C and H, and the energies' basis on other atoms.", "energies": "Single points on those structures, each with a search for lower electronic states, in x2c-TZVPPall (quadruple zeta from K on) with added diffuse functions, and with no counterpoise correction. Open shells are unrestricted, and so is a singlet where that lowers it. Each species has the spin that is lowest in ωB97M-V, which is the main method. ωB97M(2) is a double hybrid.", "CCSD(T)": "On restricted Hartree–Fock orbitals, in x2c-TZVPPall, plus MP2's change on going to x2c-QZVPPall with added diffuse functions. Hf to Hg instead have cc-pwCVTZ-PP and cc-pwCVQZ-PP, with core potentials. The valence is correlated, with any shells just under it, and the rest is frozen. It isn't extrapolated to a complete basis.", "thermal_terms": "An ideal gas at 1 bar, of rigid rotors with PBE0-D3(BJ)'s unscaled harmonic vibrations. The entropy of modes under about 100 cm⁻¹ is damped by Grimme's formula. Only one conformer counts, so entropies and free energies of floppy molecules are rough. All the methods share these terms, and the spin–orbit shift.", "charges_and_bond_orders": "Intrinsic charges and spin populations come from the DFT code's own form of intrinsic atomic orbitals, and bond orders are Wiberg–Mayer indices in similar orbitals.", "spin_orbit_coupling": "Only degenerate radicals' first-order lowering is counted, from their PBE0 orbitals, or for a free atom from the DFT code's built-in PBE atom."}, "check_against_measurements": "This reaction counts as unchecked, as the check had too few cases like it. On 30 measured exchange enthalpies (nearly all the mean, per ligand, of replacing all of a centre's halides, methyls or hydrides with HF or water), ωB97M-V is off by a mean of 5 kJ/mol (11%), and passes the marks that were set beforehand.", "check_of_the_search": "Of 139 random reactions that were searched again, with 2.5 times the effort and other random starts, 0 of 263 species and 2 of 32 saddles came out over 4 kJ/mol lower. The largest fall in a barrier was 41 kJ/mol (13%). The reaction enthalpies moved by a mean of 0.1 kJ/mol (0.04%). That leaves out 1 whose repeat hadn't ended.", "products_less_reactants": {"enthalpy_at_298_K_kJ_per_mol": {"ωB97M-V": 28.2, "PBE0-D3(BJ)": 25.1, "r²SCAN-D4": 31.5, "ωB97M(2)": 31.2, "CCSD(T)": 29.7}, "agreement": "The 5 values agree on its sign. They span 6 kJ/mol, or 23% of ωB97M-V's.", "its_parts_kJ_per_mol": {"ωB97M-V electronic energy": 28.3, "spin–orbit shift": 0.0, "PBE0-D3(BJ) zero-point energy": 3.3, "heating to 298 K": -3.4}, "PBE0-D3(BJ)_entropy_at_298_K_J_per_mol_K": 21, "ωB97M-V_Gibbs_energy_at_1_bar_kJ_per_mol": {"298 K": 22, "500 K": 15, "700 K": 7}, "D3(BJ)_dispersion's_part_of_PBE0's_value_kJ_per_mol": 1.4}, "barrier": {"path": "One step, in the reactant's spin, in which one molecule of the co-reactant binds to the centre, and passes a hydrogen to the leaving ligand's donor atom. No other mechanism was searched, and one may be faster. Any complex of the two reactants isn't calculated here. Where a Lewis acid meets a base such as NH3 or H2O, the barrier from their complex can be higher by 100 kJ/mol or more.", "search": "It's the lowest found in 48 tries with the learned potential OrbMol-v2, refined in PBE0-D3(BJ). Only the potential's own saddle, which lies close by, was followed downhill to both sides.", "check_against_measurements": "This kind of step is unchecked, as the check had no such case. A check on 9 measured activation energies (of β-hydride elimination from alkyls of B, Al and Ga, and of the decay of SiH4, Si2H6 and GeH4) missed its marks, as only 5 gave a saddle in PBE0. With ωB97M-V added for such saddles, 9 of the same cases give one, and ωB97M-V is off by a mean of 10 kJ/mol (6.3%), and most on Si2H6, whose saddle lies under its products. Its changes between like molecules are 83% off, and too few are clear for a verdict.", "from_the_separate_reactants_to_the_saddle_without_tunnelling": {"enthalpy_at_298_K_kJ_per_mol": {"ωB97M-V": 92.1, "PBE0-D3(BJ)": 77.7, "r²SCAN-D4": 76.3, "ωB97M(2)": 95.7, "CCSD(T)": 96.4}, "agreement": "The 5 values agree on its sign. They span 20 kJ/mol, or 22% of ωB97M-V's.", "its_parts_kJ_per_mol": {"ωB97M-V electronic energy": 97.4, "spin–orbit shift": 0.0, "PBE0-D3(BJ) zero-point energy": 0.0, "heating to 298 K": -5.3}, "PBE0-D3(BJ)_entropy_at_298_K_J_per_mol_K": -162, "ωB97M-V_Gibbs_energy_at_1_bar_kJ_per_mol": {"298 K": 141, "500 K": 173, "700 K": 206}, "D3(BJ)_dispersion's_part_of_PBE0's_value_kJ_per_mol": -11.4}, "saddle_in_PBE0-D3(BJ)": {"imaginary_wavenumber_cm⁻¹": 569, "breaking": [{"bond": "N–H", "length_Å": 1.139, "order": 0.58}, {"bond": "As–O", "length_Å": 2.274, "order": 0.28}], "forming": [{"bond": "O–H", "length_Å": 1.38, "order": 0.27}, {"bond": "As–N", "length_Å": 1.969, "order": 0.67}], "moving_hydrogen's_intrinsic_charge_e": 0.34, "centre's_intrinsic_charge_e": 1.19, "atoms_Å": "As 0.000 0.000 0.000; C -1.617 2.847 -1.896; C -0.293 2.151 -1.712; O -0.482 0.751 -1.531; H -2.171 2.404 -2.725; H -2.206 2.766 -0.982; H -1.460 3.906 -2.116; H 0.237 2.583 -0.857; H 0.339 2.273 -2.597; C 1.166 -1.895 -2.920; C 1.344 -1.920 -1.417; O 0.131 -1.663 -0.744; H 0.813 -0.916 -3.245; H 2.110 -2.118 -3.423; H 0.429 -2.640 -3.224; H 2.117 -1.188 -1.124; H 1.710 -2.900 -1.093; C -0.557 3.719 2.124; C -0.596 2.206 2.224; O -1.153 1.631 1.088; H 0.039 4.031 1.263; H -1.566 4.117 1.995; H -0.122 4.165 3.022; H 0.431 1.833 2.386; H -1.163 1.923 3.125; N -1.825 -0.541 0.503; H -1.904 0.476 1.009; H -2.375 -0.690 -0.335; H -1.857 -1.365 1.089"}}, "rates": {"method": "Transition-state theory for this one path, with no tunnelling or recrossing, for a free precursor molecule in 100 Pa of the co-reactant. It's capped where the step or its reverse would outrun the collisions of hard spheres 5 Å across. Where the two bind by over about 90 kJ/mol, most of the precursor can be held as their complex, and reacts more slowly than this. It's the forward rate alone, in the high-pressure limit, so a small molecule at a reactor's pressure can be far slower, and a surface far faster. The rates aren't checked against measurements, and an error of 10 kJ/mol changes one 8-fold at 300 °C. The methods share their entropies, whose error can be tenfold too, and isn't in the spread.", "200 °C": {"log10_of_the_rate_per_s": {"ωB97M-V": -8.7, "PBE0-D3(BJ)": -7.1, "r²SCAN-D4": -6.9, "ωB97M(2)": -9.1, "CCSD(T)": -9.1}, "spread_across_methods_in_powers_of_ten": 2.2, "in_ωB97M-V": {"set_by": "the saddle", "ΔH_kJ_per_mol": 92, "log10_of_the_prefactor_of_exp(−ΔH/RT)_per_s": 1.5}}, "300 °C": {"log10_of_the_rate_per_s": {"ωB97M-V": -6.8, "PBE0-D3(BJ)": -5.5, "r²SCAN-D4": -5.4, "ωB97M(2)": -7.1, "CCSD(T)": -7.2}, "spread_across_methods_in_powers_of_ten": 1.8, "in_ωB97M-V": {"set_by": "the saddle", "ΔH_kJ_per_mol": 93, "log10_of_the_prefactor_of_exp(−ΔH/RT)_per_s": 1.6}}, "400 °C": {"log10_of_the_rate_per_s": {"ωB97M-V": -5.5, "PBE0-D3(BJ)": -4.4, "r²SCAN-D4": -4.3, "ωB97M(2)": -5.8, "CCSD(T)": -5.8}, "spread_across_methods_in_powers_of_ten": 1.6, "in_ωB97M-V": {"set_by": "the saddle", "ΔH_kJ_per_mol": 93, "log10_of_the_prefactor_of_exp(−ΔH/RT)_per_s": 1.8}}}, "species": [{"species": "As(OEt)3", "name": "triethoxyarsine", "formula": "C6H15AsO3", "spin": "singlet", "starts_relaxed": {"by the learned potential": 48, "by DFT, until clearly higher": 3}, "in_PBE0-D3(BJ)": {"bonds_to_the_centre": [{"ligand": "OEt", "count": 1, "distances_Å": {"As–O": 1.79}, "bond_order": 0.77, "relaxed_force_constant_N_per_m": 328, "ligand's_intrinsic_charge_e": -0.43}, {"ligand": "OEt", "count": 1, "distances_Å": {"As–O": 1.773}, "bond_order": 0.8, "relaxed_force_constant_N_per_m": 356, "ligand's_intrinsic_charge_e": -0.42}, {"ligand": "OEt", "count": 1, "distances_Å": {"As–O": 1.757}, "bond_order": 0.86, "relaxed_force_constant_N_per_m": 369, "ligand's_intrinsic_charge_e": -0.4}], "angles_degrees": {"O–As–O": [94, 97, 101]}, "centre's_charge_e": {"intrinsic": 1.24, "Bader": 1.8}, "dipole_moment_D": 1.46, "highest_filled_level_eV": -7.42, "orbital_gap_eV": 7.23, "zero_point_energy_kJ_per_mol": 556.2, "entropy_at_298_K_J_per_mol_K": 501, "strongest_harmonic_infrared_bands_[cm⁻¹,km/mol]": [[635, 116], [665, 108], [1078, 228], [1093, 245], [2992, 94]], "atoms_Å": "As 0.000 0.000 0.000; C 1.598 2.841 -2.347; C 1.202 2.234 -1.025; O 0.180 1.274 -1.243; H 1.990 2.077 -3.020; H 0.736 3.308 -2.825; H 2.368 3.603 -2.202; H 0.836 3.010 -0.342; H 2.076 1.769 -0.547; C -2.131 -2.335 -2.503; C -0.991 -1.431 -2.107; O -1.312 -0.819 -0.867; H -3.055 -1.763 -2.595; H -1.922 -2.811 -3.463; H -2.283 -3.114 -1.754; H -0.825 -0.659 -2.864; H -0.062 -2.011 -2.020; C -3.426 0.682 1.197; C -2.212 1.482 0.793; O -1.012 0.814 1.183; H -3.439 -0.275 0.675; H -3.422 0.494 2.272; H -4.338 1.228 0.946; H -2.209 1.664 -0.285; H -2.202 2.453 1.295"}}, {"species": "NH3", "name": "ammonia", "formula": "H3N", "smiles": "N", "spin": "singlet"}, {"species": "As(NH2)(OEt)2", "name": "aminodiethoxyarsine", "formula": "C4H12AsNO2", "spin": "singlet", "starts_relaxed": {"by the learned potential": 56, "by DFT, until clearly higher": 3}, "in_PBE0-D3(BJ)": {"bonds_to_the_centre": [{"ligand": "NH2", "count": 1, "distances_Å": {"As–N": 1.829}, "bond_order": 0.96, "relaxed_force_constant_N_per_m": 296, "ligand's_intrinsic_charge_e": -0.29}, {"ligand": "OEt", "count": 1, "distances_Å": {"As–O": 1.775}, "bond_order": 0.81, "relaxed_force_constant_N_per_m": 336, "ligand's_intrinsic_charge_e": -0.42}, {"ligand": "OEt", "count": 1, "distances_Å": {"As–O": 1.794}, "bond_order": 0.77, "relaxed_force_constant_N_per_m": 324, "ligand's_intrinsic_charge_e": -0.43}], "angles_degrees": {"N–As–O": [94, 100], "O–As–O": [100]}, "centre's_charge_e": {"intrinsic": 1.14, "Bader": 1.7}, "dipole_moment_D": 1.25, "highest_filled_level_eV": -7.37, "orbital_gap_eV": 7.12, "zero_point_energy_kJ_per_mol": 439.6, "entropy_at_298_K_J_per_mol_K": 445, "strongest_harmonic_infrared_bands_[cm⁻¹,km/mol]": [[574, 134], [610, 108], [1088, 147], [1099, 101], [1127, 131]], "atoms_Å": "As 0.000 0.000 0.000; N 1.420 -1.144 0.142; H 2.135 -0.956 -0.550; H 1.129 -2.108 0.068; C 2.007 2.897 2.045; C 1.892 1.682 1.157; O 0.528 1.296 1.092; H 3.050 3.207 2.128; H 1.431 3.730 1.638; H 1.630 2.678 3.045; H 2.487 0.854 1.554; H 2.265 1.909 0.151; C 0.310 3.079 -1.850; C -0.231 1.699 -2.148; O 0.561 0.677 -1.564; H -0.278 3.837 -2.374; H 0.269 3.290 -0.781; H 1.346 3.161 -2.181; H -0.235 1.516 -3.226; H -1.273 1.623 -1.807"}}, {"species": "EtOH", "name": "ethanol", "formula": "C2H6O", "smiles": "CCO", "spin": "singlet"}], "run_times": ["search over shapes, conformers and spins, with the learned potential OrbMol-v2, 4 runs (4 to 25 atoms): 11 to 274 s each on 4 vCPUs (AMD EPYC).", "PBE0-D3(BJ) relaxations and vibrations, in the DFT code, 2 runs (20 to 25 atoms): 314 to 409 s each on 8 vCPUs (AMD EPYC).", "single points in four functionals, with PBE0's charges and bond orders, in the DFT code, 2 runs (20 to 25 atoms): 111 to 177 s each on 8 vCPUs (AMD EPYC).", "PBE0-D3(BJ) relaxations and vibrations, in the DFT code, 2 runs (4 to 9 atoms): 7 to 13 s each on 4 vCPUs (AMD EPYC).", "single points in four functionals, with PBE0's charges and bond orders, in the DFT code, 2 runs (4 to 9 atoms): 15 to 28 s each on 4 vCPUs (AMD EPYC).", "CCSD(T) in a triple-zeta basis, and MP2 in a quadruple-zeta one, in the DFT code, 2 runs (25 to 29 atoms): 29 to 49 s each on one H200.", "CCSD(T) in a triple-zeta basis, and MP2 in a quadruple-zeta one, in the DFT code (4 atoms): 3 s on 4 vCPUs (AMD EPYC).", "CCSD(T) in a triple-zeta basis, and MP2 in a quadruple-zeta one, in the DFT code (20 atoms): 577 s on 16 vCPUs (AMD EPYC).", "CCSD(T) in a triple-zeta basis, and MP2 in a quadruple-zeta one, in the DFT code (9 atoms): 7 s on 8 vCPUs (AMD EPYC).", "search for the saddle point, with the learned potential OrbMol-v2 (29 atoms): 1,568 s on 4 vCPUs (AMD EPYC).", "PBE0-D3(BJ) saddle search and vibrations, in the DFT code (29 atoms): 143 s on 16 vCPUs (AMD EPYC).", "single points in four functionals, with PBE0's charges and bond orders, in the DFT code (29 atoms): 120 s on 16 vCPUs (AMD EPYC)."]}